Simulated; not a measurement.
{"formula": "C4H4ON2S", "space_group": "P-1", "property": "Bader charges", "method": {"name": "r²SCAN+rVV10, with Bader's analysis of the density", "program": "our DFT code", "known_error": "In our tests on over 100 crystals, our DFT code's and VASP's mean charges of an element differed by 0.01 e in the median, and by about 0.3 e at most, in perchlorates, where our DFT code's match a calculation with all the electrons."}, "notes": ["Sites are numbered by element in the order of the structure's list, and are given only where an element's atoms differ by 0.05 e or more.", "A Bader charge is not an oxidation state: in a salt it's usually smaller, and in an alloy it also counts how the atoms share the space.", "Our own script averages the atoms' charges, and gives any maximum of the density on a bond between two like atoms of a non-metal or metalloid to those atoms.", "The remaining notes are on the crystal's structure and ground state.", "In a crystal of molecules, the gap in r²SCAN+rVV10 was typically 35 to 45% narrower than by G₀W₀ in our tests."], "structure": {"cell": {"a": 4.211, "b": 5.929, "c": 10.444, "alpha": 105.77, "beta": 94.18, "gamma": 92.48}, "sites": [["C", "2i", 0.0635, 0.3559, 0.1992], ["C", "2i", 0.1354, 0.6779, 0.3974], ["C", "2i", 0.2102, 0.4484, 0.3231], ["C", "2i", 0.2173, 0.3011, 0.7947], ["H", "2i", 0.1015, 0.1822, 0.1376], ["H", "2i", 0.1427, 0.0471, 0.6149], ["H", "2i", 0.2631, 0.6014, 0.9494], ["H", "2i", 0.3781, 0.3529, 0.3682], ["O", "2i", 0.2478, 0.781, 0.5121], ["N", "2i", 0.0832, 0.2122, 0.6684], ["N", "2i", 0.1435, 0.5213, 0.8575], ["S", "2i", 0.4551, 0.1468, 0.8708]], "relaxed_in": "r²SCAN+rVV10", "starting_structure": "a measured one from the Crystallography Open Database"}, "values": {"mean_charges_e": {"C": 0.66, "H": 0.33, "O": -1.24, "N": -1.34, "S": -0.04}, "charges_of_unlike_sites_e": {"C1": 0.42, "C2": 1.4, "C3": 0.04, "C4": 0.78, "H1": 0.13, "H2": 0.55, "H3": 0.49, "H4": 0.16}, "mean_basin_volumes_Å3": {"C": 8.4, "H": 4.1, "O": 18.0, "N": 13.3, "S": 30.2}}, "ground_state": {"method": "r²SCAN+rVV10", "program": "our DFT code", "energy_above_hull_meV_per_atom": 139, "magnetic_order": "none"}, "notes_on_the_results": {"notes": ["The remaining notes are on the crystal's structure and ground state.", "Another structure of this formula, a measured one (COD 4506048) in space group P2_1/c, made of separate C₄H₄ON₂S molecules whose atoms are bonded differently, lies 7 meV per atom below the crystal."]}, "run_times": {"this_property": ["Our DFT code, r²SCAN+rVV10 single point with Bader charges (24 atoms, 180 k-points): 16 s on 16 vCPUs (AMD EPYC)."]}}